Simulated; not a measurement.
{"formula": "SnIBr", "space_group": "P3m1", "property": "band gap", "method": {"name": "HSE06, without phonons or spin–orbit coupling, but for the values that name the coupling", "program": "our DFT code", "known_error": "In our tests on 31 oxides and halides of Zn, Cd, Ga, In, Ge, Sn or Sb, HSE06's gap was nearly always narrower than the measured one, by 0.55 eV on average."}, "notes": ["The change that spin–orbit coupling makes to the gap is from HSE06 made self-consistent with it."], "caution": "The crystal's structure or ground state is in some doubt; see the notes after the results.", "structure": {"cell": {"a": 4.391, "c": 6.656}, "sites": [["Sn", "1a", 0, 0, 0], ["I", "1b", "1/3", "2/3", 0.2864], ["Br", "1c", "2/3", "1/3", 0.7575]], "relaxed_in": "r²SCAN+rVV10", "starting_structure": "a calculated one from the Alexandria database"}, "values": {"band_gap_eV": 2.58, "gap_type": "direct", "valence_top_at": "A", "conduction_bottom_at": "A", "least_direct_gap_eV": 2.58, "band_gap_with_spin_orbit_eV": 2.41, "least_direct_gap_with_spin_orbit_eV": 2.41}, "ground_state": {"method": "r²SCAN+rVV10", "program": "our DFT code", "energy_above_hull_meV_per_atom": 38, "band_gap_eV": 2.17, "band_gap_with_spin_orbit_eV": 2.02, "magnetic_order": "none"}, "repeats": [{"of": "relaxation and ground state", "report": ["VASP relaxed SnIBr again in r²SCAN+rVV10, from our DFT code's structure but with its own starting spins, with VASP's own PAW files and energies of the elements. Our DFT code's values are in brackets.", "It has space group P3m1, with a = 4.400 Å (4.391 Å), c = 6.667 Å (6.656 Å), and no atom shifted by more than 0.004 Å within the cell.", "Formation energy: −0.658 eV per atom (−0.651).", "Volume: 37.27 Å³ per atom (37.05).", "Gap in HSE06: 2.59 eV (2.58).", "Gap in r²SCAN+rVV10: 2.19 eV (2.17).", "For the gap, VASP ran HSE06 on a coarse k-mesh. Its gap is corrected by the change in our DFT code's from that mesh to the ground state's, which is under 0.01 eV."], "run_times": {"this_calculation": ["The learned potential PET-OMat, finite-difference Hessian to precondition DFT's relaxation, 2 runs (3 atoms): 19 to 29 s each on 4 vCPUs (AMD EPYC).", "Our DFT code, HSE06 single point with band energies (3 atoms, 36 k-points, bands at 1 k-point): 8 s on 16 vCPUs (AMD EPYC)."]}}], "notes_on_the_results": {"notes": ["The remaining notes are on the crystal's structure and ground state.", "The crystal lies 38 meV per atom above another structure of this formula, one from the Materials Project in space group Pnma."]}, "run_times": {"this_property": ["Our DFT code, HSE06 single point with band energies, 2 runs (3 atoms): 7 s (108 k-points, bands at 2 k-points) and 7 s (36 k-points, bands at 3 k-points) on 16 vCPUs.", "Our DFT code, HSE06+SOC single point with band energies (3 atoms, 36 k-points, bands at 3 k-points): 43 s on 16 vCPUs (Intel Xeon).", "Together these used 15 vCPU-minutes."]}}